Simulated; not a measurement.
{"formula": "U2Ir2Sn", "space_group": "P4/mbm", "property": "magnetic ground state among collinear orders", "method": {"name": "r²SCAN", "program": "dft", "known_error": "On compounds of Ce, Yb and the actinides in our tests, it told rightly whether a magnet has a net moment or is an antiferromagnet in 29 of 41, and gave moments to 30 of 43 that have no magnetic order."}, "notes": ["The moments are spins alone, and a site's is that within a sphere whose radius is about 0.4 of its atom's shortest bond.", "The values with spin–orbit coupling rest on a further run, with no atom moved and the spins started along c. All the others leave it out.", "A partly filled 5f shell has several states in r²SCAN, and a calculation can end in one that is up to 0.1 eV per atom above the lowest, with another gap and another ranking of the magnetic orders. In our tests, r²SCAN's volumes for metals with moments on uranium ran from 4% too small to 7% too large.", "The moments on uranium are the spins alone, without the orbital moment, which opposes the spin and is usually as large or larger. The real moments on uranium, and their order, may be quite different, and in many such metals they vanish.", "DFT can miss strong correlation in the 5f bands of uranium, so the real states at the Fermi level may be quite different.", "r²SCAN can give a metal moments that are too large, or that the real one lacks, and can choose the wrong order."], "caution": "Some of these results are doubtful; see the notes after them.", "structure": {"cell": {"a": 7.654, "c": 3.615}, "sites": [["U", "4g", 0.1697, 0.6697, 0], ["Ir", "4h", 0.3649, 0.8649, 0.5], ["Sn", "2b", 0, 0, 0.5]], "relaxed_in": "r²SCAN", "starting_structure": "a calculated one from the Materials Project"}, "values": {"magnetic_order": "antiferromagnetic", "kind_of_order_is_decided_in_this_method": true, "net_moment_μB_per_formula_unit": 0.0, "site_moments_μB": {"U": [1.77, -1.77]}, "with_spin_orbit": {"sizes_of_spin_moments_μB": {"U": 1.5}}, "without_it_on_the_same_k_points": {"sizes_of_spin_moments_μB": {"U": 1.77}}, "list_of_orders": [{"order": "the ground state's order (spins opposed in all of the U–U pairs at 3.62 Å, all at 3.66 Å, half at 4.02 Å and none at 5.69 Å)", "energy_meV_per_magnetic_atom": -2.6}, {"order": "parallel spins", "energy_meV_per_magnetic_atom": 0}, {"order": "spins opposed in all of the U–U pairs at 3.62 Å, all at 3.66 Å, half at 4.02 Å and all at 5.69 Å", "energy_meV_per_magnetic_atom": 3.1}, {"order": "spins opposed in none of the U–U pairs at 3.62 Å, none at 3.66 Å, half at 4.02 Å and all at 5.69 Å", "energy_meV_per_magnetic_atom": 5.4}]}, "ground_state": {"method": "r²SCAN", "program": "dft", "energy_above_hull_meV_per_atom": 21}, "notes_on_the_results": {"notes": ["By their coarse meshes of k-points, the list's energies can be several meV off.", "Spins are opposed in all of the U–U pairs at 3.61 Å and in all at 3.67 Å.", "This is the lowest state found from 13 collinear starts. The list's distances and energies, per U, are from rougher runs with fewer k-points, on the structure relaxed from parallel spins. With the two compared states relaxed and with the full k-points, this state lies 4.6 meV per U below parallel spins. The list leaves out further states, from +9.2 up.", "In its magnetic order, a distortion shifts atoms by up to 0.01 Å, which is averaged out in the structure that is given."]}}